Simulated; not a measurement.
{"formula": "Mg3PdIn2", "space_group": "Cmmm", "property": "plasma frequency and Fermi velocity", "method": {"name": "r²SCAN", "program": "The DFT code and BoltzTraP2 26.3.1", "known_error": "In our tests on 28 metals, its plasma frequencies missed the measured ones by 13% in the median and were mostly too high, most of all in the magnets Fe and FeSn, at 1.7 and 2.6 times the measured."}, "notes": ["The sums over the Fermi surface are at 300 K, without spin–orbit coupling. The plasma frequency is Drude's, unscreened. All electrons are taken to have one mean free path λ, which isn't calculated. Correlations that make electrons heavier are left out."], "caution": "Some of these results are doubtful; see the notes after them.", "structure": {"cell": {"a": 4.596, "b": 13.839, "c": 7.605}, "sites": [["Mg", "4k", 0, 0, 0.2368], ["Mg", "8n", 0, 0.3223, 0.2053], ["Pd", "4i", 0, 0.1531, 0], ["In", "2b", 0.5, 0, 0], ["In", "2c", 0.5, 0, 0.5], ["In", "4j", 0, 0.1686, 0.5]], "relaxed_in": "r²SCAN", "starting_structure": "a calculated one from the Alexandria database"}, "values": {"plasma_frequency_eV": 6.23, "rms_fermi_velocity_1e5_m_per_s": 9.56, "resistivity_times_mean_free_path_1e-16_ohm_m2": 13.0, "lowest_plasma_frequency_eV": 5.72, "highest_plasma_frequency_eV": 6.68, "resistivity_times_mean_free_path_along_best_axis_1e-16_ohm_m2": 11.5, "resistivity_times_mean_free_path_along_worst_axis_1e-16_ohm_m2": 14.9}, "ground_state": {"method": "r²SCAN", "program": "dft", "energy_above_hull_meV_per_atom": 38, "magnetic_order": "none"}, "notes_on_the_results": {"notes": ["The plasma frequency is 6.68 eV along c, 6.25 along a and 5.72 along b, with a root mean square of 6.23. On their own k-mesh, these sums have 0.33 states per eV and atom at the Fermi level.", "The resistivity times λ is 11.5 × 10⁻¹⁶ Ω m² along c, 13.0 along a and 14.9 along b, with a harmonic mean of 13.0.", "These figures aren't quite converged: between the two densest k-meshes that were used, the lowest, the middle and the highest plasma frequency differ by 0.36, 0.26 and 0.12 eV, and their root mean square by 4%.", "A check of the slopes at some points suggests that the interpolation makes the plasma frequency about 6% too low.", "The remaining notes are on the crystal's structure and ground state.", "The crystal's relaxation began in space group C2/m with 12 atoms in the primitive cell, and ended within 0.03 Å of the higher symmetry of space group Cmmm."]}, "run_times": {"this_property": ["r²SCAN single point with band energies, 23 runs (12 atoms, 192 k-points): from 11 s (bands at 93 k-points) to 51 s (bands at 1,521 k-points) on 16 vCPUs (AMD EPYC), summing to 12 min.", "BoltzTraP2, band interpolation and Boltzmann transport, 4 runs (12 atoms): from 16 s (7 bands, 93 irreducible k-points) to 32 s (8 bands, 1,821 irreducible k-points) on 4 vCPUs (AMD EPYC), summing to 88 s.", "BoltzTraP2, band interpolation and Boltzmann transport, 2 runs (12 atoms, 8 bands): 61 s (5,049 irreducible k-points) and 8.5 min (13,690 irreducible k-points) on 32 vCPUs (AMD EPYC).", "Together these used 8.5 vCPU-hours."]}}